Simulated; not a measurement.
{"formula": "Sr2AuAs", "space_group": "R-3m", "property": "refractive index and optical absorption", "method": {"name": "r²SCAN+rVV10 by independent particles, moved to HSE06's gap, without excitons, local fields, phonons or spin–orbit coupling", "program": "dft", "known_error": "In our tests on 54 crystals with direct gaps over 1.2 eV, it missed the refractive index measured below the gap by 3% on average, while Abbe numbers were about a quarter too high, and absorption near the edge was often only half the measured."}, "notes": ["If p, d or f levels of Au form a band edge, spin–orbit coupling mixes them, which can brighten a weak or forbidden transition, though not one that parity forbids.", "Coordinates of k are in the reciprocal axes of the conventional cell.", "The remaining notes are on the crystal's structure and ground state.", "With spin–orbit coupling a gap in r²SCAN+rVV10 is usually too narrow, so it needn't be nearer the real one than the gap without."], "caution": "Some of these results are doubtful; see the notes after them.", "structure": {"cell": {"a": 4.623, "c": 20.52}, "sites": [["Sr", "6c", 0, 0, 0.2417], ["Au", "3a", 0, 0, 0], ["As", "3b", 0, 0, 0.5]], "relaxed_in": "r²SCAN+rVV10", "starting_structure": "a calculated one from the Alexandria database"}, "values": {"refractive_index_at_long_wavelengths": 3.23, "electronic_permittivity": 10.4, "refractive_index_at_589_nm": 3.82, "refractive_index_at_589_nm_by_polarisation": {"across c": 3.8, "along c": 3.97}, "birefringence_at_long_wavelengths": 0.548, "birefringence_at_589_nm": 0.162, "abbe_number": null, "onset_of_direct_absorption_at_1_per_μm_eV": 0.96, "onset_above_band_gap_eV": 0.47, "onset_of_direct_absorption_at_10_per_μm_eV": 1.62, "direct_absorption_at_589_nm_per_μm": 21, "efficiency_of_an_ideal_solar_cell_0.5_μm_thick_by_direct_absorption_percent": 10.6}, "ground_state": {"method": "r²SCAN+rVV10", "program": "dft", "energy_above_hull_meV_per_atom": 107, "magnetic_order": "none"}, "notes_on_the_results": {"notes": ["Every transition is moved up by 0.31 eV, which makes the least direct gap 0.90 eV, as in HSE06. The band gap in HSE06 is 0.49 eV, and without phonons nothing is absorbed between the two.", "The transition across r²SCAN+rVV10's least direct gap, at the zone-boundary point k = (0.5, 0, 0.5), is weak: its Kane energy 2|p|²/m is 0.27 eV, as a mean over polarisations (0.41 across c and 0.00 along c). The first transition at that point whose mean Kane energy is 1 eV or more lies 0.84 eV higher.", "The polarisations' onsets lie close together: their spread, from where one reaches 1 per μm to where all do, is 0.03 eV.", "Up to 8 eV, the mean ε₂, smoothed by 0.1 eV, has peaks of 15 at 2.6 eV, 11 at 3.2 eV and 5.7 at 6.9 eV.", "Light of 589 nm lies above the direct gap, so the index there is the real part of a complex one, which we haven't tested and which can change fast with the wavelength. The mean index doesn't rise from 656 nm to 486, where it is 3.64 and 3.57, so it has no Abbe number.", "Sunlight (AM1.5G) offers 66.8 mA/cm² above the band gap of 0.49 eV, of which a film 500 nm thick on a mirror, with no reflection at its front, absorbs 50.6 by direct transitions. With only the radiative loss of a perfect absorber with that gap, a film's efficiency would be 10.6%.", "Spin–orbit coupling, which is left out, narrows the least direct gap by 0.12 eV, and may move the onsets by as much.", "The onsets share the error of HSE06's gap. In our tests on 27 semiconductors to which it gave under 1 eV, HSE06 missed the measured gap by 0.2 eV on average.", "The remaining notes are on the crystal's structure and ground state.", "Another structure of this formula, one from the Materials Project in space group Fm-3m, lies 70 meV per atom below the crystal.", "In r²SCAN+rVV10, a gap as narrow as this crystal's is often half the real one, or less."]}, "run_times": {"this_property": ["HSE06 single point with band energies (4 atoms, 108 k-points, bands at 2 k-points): 8 s on 16 vCPUs (AMD EPYC).", "r²SCAN+rVV10 single point with independent-particle optics (4 atoms, 256 k-points, 60 bands, k·p interpolation between the k-points): 22 s on 4 vCPUs (Intel Xeon).", "r²SCAN+rVV10 single point with independent-particle optics (4 atoms, 256 k-points, 1 k-point for the optics, 18 empty bands): 12 s on 4 vCPUs (Intel Xeon).", "Together these used 4.4 vCPU-minutes."]}}